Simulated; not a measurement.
{"formula": "PtS2", "space_group": "P-3m1", "property": "a first look at the phonon spectrum and its stability", "method": {"name": "harmonic phonons in a learned potential, starting from the crystal as relaxed in r²SCAN+rVV10", "program": "the learned potential PET-OMAD", "settings": {"potential": "PET-OMAD"}, "run_in": "PET-OMAD", "by_quantity": ["standard entropy: PET-OMAD, harmonic, on a structure that the potential relaxed and DFT didn't, at 298 K", "heat capacity: PET-OMAD, harmonic, at constant volume, on a structure that the potential relaxed and DFT didn't, at 298 K", "highest phonon at Γ without LO–TO splitting: PET-OMAD, harmonic, on a structure that the potential relaxed and DFT didn't"], "in_general": "The potential, and not DFT, relaxes the crystal. Force constants come from moving each atom in a supercell. A potential has no electric fields or spins, so the LO–TO splitting is missing. In PET-MAD, 14 of 217 non-magnetic crystals known at room temperature have imaginary modes, and nine in ten of the stable ones' entropies lie within 8% of measured ones (CRC Handbook; Robie and Hemingway, 1995). The potential gives the forces, and no DFT is run. Our own scripts relax the crystal, and find the force constants and frequencies at the calculated wavevectors. phonopy interpolates, and the scripts sum over its modes.", "caveats": ["The potential has no electric fields, so a polar insulator's LO–TO splitting is missing, and the top of its spectrum may be too low. PET-OMAD learned no dispersion forces, so the low modes that move whole layers, chains or molecules are unsure."]}, "notes": ["Dispersion: every mode's frequency in cm⁻¹ along three lines from Γ, in the reciprocal axes of the conventional cell, up to the wave that doubles the primitive cell. A point with * is interpolated."], "values": {"has_no_imaginary_phonon_by_a_learned_potential": true, "lowest_optical_phonon_at_Γ_(negative_if_imaginary)_by_a_learned_potential_in_cm⁻¹": 297, "highest_phonon_at_Γ_without_the_LO_shift_by_a_learned_potential_in_cm⁻¹": 322, "lowest_phonon_among_the_waves_that_double_the_cell_(negative_if_imaginary)_by_a_learned_potential_in_cm⁻¹": 35, "most_imaginary_phonon_(negative_or_0_if_there_is_none)_by_a_learned_potential_in_cm⁻¹": 0, "top_of_the_phonon_spectrum_by_a_learned_potential_in_cm⁻¹": 354, "mean_phonon_frequency_by_a_learned_potential_in_cm⁻¹": 246, "ratio_of_the_lowest_phonon_gap's_upper_edge_to_its_lower_(1_if_there_is_no_gap)_by_a_learned_potential": 1.41, "zero-point_energy_by_a_learned_potential_in_meV_per_atom": 45.7, "vibrational_entropy_at_298_K_by_a_learned_potential_in_J/(K·mol_of_atoms)": 25.8, "harmonic_heat_capacity_at_298_K_by_a_learned_potential_in_J/(K·mol_of_atoms)": 21.9}, "structure": {"cell": {"a": 3.552, "c": 5.127}, "sites": [["Pt", "1a", 0, 0, 0], ["S", "2d", "1/3", "2/3", 0.2391]], "relaxed_in": "r²SCAN+rVV10", "starting_structure": "a measured one from the Crystallography Open Database"}, "notes_on_the_results": {"notes": ["Harmonic phonons in the learned potential PET-OMAD, which learned PBEsol, from moving each atom in a supercell at least 14 Å across. The potential itself relaxed the crystal, to 17.80 Å³ per atom (with c 5% shorter than in r²SCAN+rVV10), and every value here is for that structure, which DFT didn't relax. The potential has no electric fields, so a polar insulator's LO–TO splitting is missing, and the top of its spectrum may be too low. PET-OMAD learned no dispersion forces, so the low modes that move whole layers, chains or molecules are unsure.", "Structure as PET-OMAD, and not DFT, relaxed it: {\"group\": \"P-3m1\", \"cell\": {\"a\": 3.56, \"c\": 4.864}, \"sites\": [[\"Pt\", \"1a\", 0, 0, 0], [\"S\", \"2d\", \"1/3\", \"2/3\", 0.2469]]} Neighbours: Pt has 6 S at 2.38 Å [PtS₆ octahedron, angles 83 to 97°]. S has 3 Pt at 2.38 Å. The shortest Pt–Pt distance is 3.56 Å.", "Stability: no mode is imaginary at the wavevectors that were calculated, and the interpolation finds none between them, though it can miss a weak instability to a uniform strain.", "At Γ the optical modes are at 297 (×2), 318, 320 (×2) and 322 cm⁻¹. The whole spectrum's top is 354 cm⁻¹.", "On the zone's boundary, where a wave doubles the cell, the lowest mode at each point is 35 cm⁻¹ at A, 106 cm⁻¹ at L and 109 cm⁻¹ at M. The softest has 78% of its kinetic energy on Pt and 22% on S, and moves the atoms mostly perpendicular to c.", "Branches, with each element's share of their kinetic energy: 3 from 0 to 185 cm⁻¹ (83% Pt, 17% S); 6 from 260 to 354 cm⁻¹ (91% S). The gap between them is 75 cm⁻¹ wide, and the frequency of its upper edge is 1.41 times that of its lower edge.", "The mean frequency is 246 cm⁻¹. By element it is 147 for Pt and 295 for S. At 298 K the root-mean-square displacement along one axis, averaged over all directions, is 0.081 Å for Pt and 0.091 Å for S.", "The zero-point energy is 45.7 meV per atom, and the vibrational free energy, with it, is 8 meV per atom at 298 K, −101 at 600 K and −303 at 1000 K. At 298 K the entropy is 25.8 and the heat capacity at constant volume 21.9 J/(K·mol of atoms), which is 88% of 3R. These leave out anharmonicity, thermal expansion and any part of the electrons or spins.", "Along (ζ, 0, 0), ζ = 0: 0 (×3), 297 (×2), 318, 320 (×2), 322; ζ = 1/8*: 24, 36, 64, 303, 303, 315, 316, 318, 333; ζ = 1/4: 59, 78, 123, 295, 304, 314, 321, 323, 344; ζ = 3/8*: 94, 113, 167, 274, 290, 314, 326, 333, 344; ζ = 1/2: 109, 127, 185, 260, 283, 314, 326, 338, 340.", "Along (ζ, ζ, 0), ζ = 0: as above; ζ = 1/6*: 59, 98, 136, 293, 307, 308, 320, 322, 347; ζ = 1/4: 93, 140, 169, 278, 295, 301, 319, 322, 352; ζ = 1/3*: 106, 165 (×2), 280 (×2), 302, 316 (×2), 354; ζ = 1/2: 109, 127, 185, 260, 283, 314, 326, 338, 340.", "Along (0, 0, ζ), ζ = 0: as above; ζ = 1/8*: 14 (×2), 15, 297 (×2), 318, 323, 324 (×2); ζ = 1/4: 25 (×2), 28, 297 (×2), 320, 325, 331 (×2); ζ = 3/8*: 32 (×2), 37, 297 (×2), 321, 326, 337 (×2); ζ = 1/2: 35 (×2), 40, 297 (×2), 321, 327, 339 (×2)."]}, "run_times": {"this_calculation": ["The learned potential PET-OMAD, relaxation, and finite-displacement phonons in a supercell (192 atoms, 18 displacements): 15 s on 4 vCPUs (AMD EPYC).", "phonopy, phonon spectrum and thermal properties from given force constants (3 atoms): 1 s on 4 vCPUs (Intel Xeon).", "phonopy, phonon dispersion from given force constants (3 atoms): 1 s on 4 vCPUs (Intel Xeon).", "Together these used 68 vCPU-seconds."]}}